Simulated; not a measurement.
{"material": "amorphous Al₀.₆Zr₀.₄O₁.₇ on GaN", "family": "amorphous insulators on GaN and silicon carbide", "design": {"channel": "GaN", "host": "Al", "guest": "Zr", "share": 0.4, "nitrogen": 0}, "what": "one cell of amorphous Al₀.₆Zr₀.₄O₁.₇", "formula": "Al24Zr16O68", "method": "Quenched from the melt with the learned potential PET-MAD, which also gave the vibrations, and relaxed with its cell in r²SCAN (our DFT code). The gap with vibrations is from one snapshot, so its difference from the gap at rest is noisy. A gap is at Γ. It passes over one filled level for every 20 anions, and up to as many empty ones that are spread over fewer than ten atoms. The optical permittivity is from r²SCAN in VASP.", "check_against_measurements": {"summary": "Barriers for holes were compared with 18 photoemission values from three groups, mostly of simple oxides on GaN. A change of insulator within one group's values was 0.63 eV off, against 1.03 eV for predicting no change, but among the metal oxides alone it was hardly better than predicting no change. Barriers for electrons failed the same check (1.6 eV off, no better than no change), and oxynitrides, the interface's own dipole and the other properties are unchecked.", "properties": {"barrier for holes": {"bar": "missed, with an error in a change of 0.63 eV, where 0.5 was allowed and predicting no change gives 1.03", "least_change_taken_as_resolved": "0.65 eV"}}, "failed": {"barrier for electrons": "an error in a change of 1.63 eV, against a bar of 0.50 and 1.60 for predicting no change"}}, "known_limit": "Against 12 measured cases on GaN and SiC, ten of this method's conduction edges were within about 0.8 eV, as often high as low. MgO's was about 3 eV too low, and that of an oxide of Al and Ti 1.5 eV too high. So a change in the barrier for electrons between insulators was no better than predicting none.", "caveats": ["By our own rule, a cell is partly crystallised if its cations' strongest Bragg peak is over half a perfect crystal's. Glassy ones have 0.15 to 0.4 of it, and some lie between.", "The hybrid's gaps of these glasses can miss those of real films by about 2 eV either way. Silica's is 9.9 eV against a measured 8.9 (Afanas'ev and Stesmans, 2000), and MgO's barriers on GaN are 2.3 eV for holes and 0.1 for electrons, against a measured 1.2 and 2.8 (Supardan and colleagues, 2019)."], "quench_ps": 14.4, "partly_crystallised": false, "density_g_cm3": 3.977, "optical_permittivity_zz": 3.393, "gap_ev": {"r2scan": 4.849, "hse06": 5.981, "dielectric_dependent_pbe0": 7.194, "dielectric_dependent_pbe0_with_vibrations": 6.658}, "cations": {"Al": {"anions_around": 4.542, "median_bond_angstrom": 1.811}, "Zr": {"anions_around": 6.5, "median_bond_angstrom": 2.137}}, "largest_force_left_ev_angstrom": 0.053, "structure_from_learned_potential": {"lattice_angstrom": [[11.071, 0.0, 0.0], [0.0, 11.071, 0.0], [0.0, 0.0, 11.071]], "sites_fractional": [["Zr", 0.4476, 0.1339, 0.4274], ["O", 0.628, 0.9193, 0.9982], ["O", 0.0884, 0.5013, 0.5301], ["Zr", 0.2947, 0.8282, 0.3982], ["Al", 0.2495, 0.4532, 0.5466], ["Zr", 0.0494, 0.9818, 0.8228], ["O", 0.006, 0.3854, 0.748], ["Al", 0.378, 0.5405, 0.294], ["Al", 0.3067, 0.8845, 0.9767], ["O", 0.9763, 0.0543, 0.9895], ["Al", 0.6075, 0.5208, 0.7447], ["O", 0.6494, 0.6356, 0.1829], ["O", 0.5776, 0.8622, 0.2205], ["Al", 0.9321, 0.7607, 0.3697], ["Al", 0.2668, 0.1408, 0.9387], ["Al", 0.5599, 0.4348, 0.5055], ["Zr", 0.1054, 0.6817, 0.604], ["O", 0.4065, 0.121, 0.241], ["Al", 0.4836, 0.5379, 0.9951], ["O", 0.4978, 0.6398, 0.7221], ["O", 0.512, 0.4983, 0.3623], ["O", 0.3664, 0.8465, 0.829], ["O", 0.5431, 0.6956, 0.9664], ["Zr", 0.8179, 0.9521, 0.0121], ["O", 0.1814, 0.3143, 0.5998], ["O", 0.7669, 0.007, 0.1807], ["Al", 0.7626, 0.1894, 0.7738], ["O", 0.763, 0.2903, 0.2266], ["O", 0.2944, 0.3823, 0.7963], ["O", 0.102, 0.4798, 0.9454], ["O", 0.926, 0.653, 0.4852], ["O", 0.6132, 0.0889, 0.331], ["O", 0.4015, 0.9655, 0.4487], ["O", 0.6667, 0.5715, 0.5084], ["Zr", 0.5603, 0.0486, 0.8761], ["O", 0.8509, 0.4406, 0.5961], ["O", 0.4069, 0.432, 0.5859], ["O", 0.6047, 0.1753, 0.7491], ["O", 0.1279, 0.2173, 0.8913], ["Al", 0.6541, 0.87, 0.607], ["O", 0.3406, 0.5911, 0.9099], ["O", 0.951, 0.9288, 0.6634], ["O", 0.5821, 0.2844, 0.4427], ["Zr", 0.9081, 0.0487, 0.5331], ["Al", 0.699, 0.2234, 0.3581], ["O", 0.9556, 0.3022, 0.0866], ["O", 0.7248, 0.9959, 0.5346], ["Zr", 0.5505, 0.0387, 0.1524], ["O", 0.6082, 0.3901, 0.6556], ["Al", 0.8908, 0.7943, 0.7373], ["O", 0.7565, 0.5592, 0.7669], ["O", 0.6151, 0.167, 0.0317], ["Al", 0.9987, 0.4533, 0.0663], ["O", 0.2453, 0.5778, 0.6625], ["O", 0.3867, 0.1759, 0.6026], ["Zr", 0.0651, 0.5417, 0.3477], ["O", 0.8713, 0.1893, 0.6596], ["O", 0.0589, 0.1468, 0.5204], ["O", 0.2598, 0.8077, 0.5771], ["O", 0.4019, 0.6977, 0.3292], ["O", 0.264, 0.1768, 0.4153], ["O", 0.2375, 0.771, 0.0581], ["Al", 0.26, 0.8895, 0.7113], ["O", 0.8498, 0.5088, 0.0755], ["O", 0.4168, 0.9888, 0.0275], ["O", 0.7581, 0.0583, 0.8651], ["O", 0.9595, 0.6557, 0.7078], ["O", 0.2093, 0.9304, 0.2786], ["Al", 0.8138, 0.6444, 0.1596], ["Al", 0.3639, 0.5324, 0.7617], ["Al", 0.6261, 0.7723, 0.0871], ["Zr", 0.7268, 0.3362, 0.0487], ["O", 0.5946, 0.8209, 0.468], ["O", 0.2044, 0.9927, 0.9246], ["Al", 0.0541, 0.1786, 0.0542], ["Zr", 0.2148, 0.1031, 0.2583], ["O", 0.1286, 0.8204, 0.7697], ["Al", 0.9231, 0.2534, 0.2701], ["O", 0.2011, 0.0377, 0.6863], ["Al", 0.2173, 0.1589, 0.5744], ["O", 0.4038, 0.1625, 0.8625], ["O", 0.7902, 0.7745, 0.0695], ["O", 0.9844, 0.3743, 0.3604], ["Al", 0.5047, 0.7647, 0.8202], ["Zr", 0.5983, 0.6713, 0.3617], ["O", 0.5037, 0.4539, 0.8475], ["Al", 0.8109, 0.6047, 0.5937], ["O", 0.9128, 0.9186, 0.3937], ["O", 0.8459, 0.1823, 0.4037], ["O", 0.2173, 0.1749, 0.087], ["O", 0.2544, 0.4918, 0.3808], ["O", 0.7706, 0.7516, 0.3301], ["O", 0.112, 0.5063, 0.1693], ["O", 0.578, 0.893, 0.748], ["Zr", 0.2237, 0.5979, 0.0434], ["O", 0.1204, 0.724, 0.4096], ["O", 0.9158, 0.8589, 0.8786], ["O", 0.7633, 0.7627, 0.6477], ["Al", 0.8544, 0.4332, 0.7593], ["Zr", 0.7232, 0.9281, 0.3484], ["Al", 0.139, 0.3669, 0.8306], ["O", 0.3757, 0.5359, 0.1318], ["O", 0.7867, 0.3242, 0.862], ["O", 0.5945, 0.4379, 0.0559], ["Zr", 0.9936, 0.3288, 0.5601], ["O", 0.0365, 0.1484, 0.2248], ["O", 0.953, 0.6599, 0.2438], ["Zr", 0.455, 0.2909, 0.7256]]}, "structure_after_r2scan": {"lattice_angstrom": [[11.291, -0.323, 0.199], [-0.323, 10.932, -0.026], [0.199, -0.026, 10.821]], "sites_fractional": [["Zr", 0.4466, 0.1419, 0.4328], ["O", 0.6231, 0.9227, 0.0041], ["O", 0.0848, 0.4996, 0.527], ["Zr", 0.3016, 0.8292, 0.3907], ["Al", 0.244, 0.4528, 0.538], ["Zr", 0.0561, 0.9807, 0.8275], ["O", 0.9992, 0.3879, 0.7497], ["Al", 0.3726, 0.5313, 0.2885], ["Al", 0.2995, 0.8901, 0.9869], ["O", 0.9712, 0.0627, 0.9869], ["Al", 0.6084, 0.5244, 0.7677], ["O", 0.6315, 0.6254, 0.1604], ["O", 0.5774, 0.8561, 0.2273], ["Al", 0.9088, 0.7546, 0.3588], ["Al", 0.2621, 0.1517, 0.9395], ["Al", 0.5546, 0.4374, 0.5085], ["Zr", 0.1093, 0.6837, 0.6025], ["O", 0.411, 0.1338, 0.2454], ["Al", 0.5303, 0.5328, 0.0399], ["O", 0.5081, 0.632, 0.7145], ["O", 0.5007, 0.492, 0.3611], ["O", 0.3716, 0.8778, 0.8314], ["O", 0.5364, 0.695, 0.97], ["Zr", 0.8115, 0.959, 0.0034], ["O", 0.1753, 0.3207, 0.6259], ["O", 0.7678, 0.0098, 0.1812], ["Al", 0.7529, 0.1871, 0.7686], ["O", 0.7734, 0.2858, 0.2325], ["O", 0.305, 0.3958, 0.8093], ["O", 0.1105, 0.4798, 0.932], ["O", 0.9269, 0.6506, 0.4756], ["O", 0.6129, 0.0862, 0.34], ["O", 0.4093, 0.9682, 0.4528], ["O", 0.6691, 0.5654, 0.4941], ["Zr", 0.5487, 0.0309, 0.8717], ["O", 0.8453, 0.4364, 0.5967], ["O", 0.3999, 0.4394, 0.5862], ["O", 0.5971, 0.1695, 0.7488], ["O", 0.1307, 0.2164, 0.882], ["Al", 0.6548, 0.8551, 0.6131], ["O", 0.3374, 0.6402, 0.8629], ["O", 0.9649, 0.9227, 0.6581], ["O", 0.5885, 0.2871, 0.4493], ["Zr", 0.9089, 0.0416, 0.5342], ["Al", 0.7053, 0.2216, 0.3681], ["O", 0.9627, 0.3069, 0.0889], ["O", 0.7275, 0.9871, 0.5415], ["Zr", 0.5492, 0.0398, 0.1577], ["O", 0.5945, 0.3989, 0.6658], ["Al", 0.8905, 0.7893, 0.7338], ["O", 0.7579, 0.5621, 0.7698], ["O", 0.6216, 0.1603, 0.0328], ["Al", 0.0028, 0.463, 0.0572], ["O", 0.2429, 0.5797, 0.6482], ["O", 0.3801, 0.1869, 0.6114], ["Zr", 0.0644, 0.5473, 0.3396], ["O", 0.8654, 0.1871, 0.6541], ["O", 0.0591, 0.1505, 0.5236], ["O", 0.2615, 0.8154, 0.5766], ["O", 0.4001, 0.6907, 0.3262], ["O", 0.266, 0.1852, 0.4225], ["O", 0.2446, 0.7589, 0.0617], ["Al", 0.2644, 0.8988, 0.7128], ["O", 0.8533, 0.5106, 0.0635], ["O", 0.4173, 0.9828, 0.0429], ["O", 0.7488, 0.051, 0.854], ["O", 0.9618, 0.6545, 0.7078], ["O", 0.2212, 0.9401, 0.2781], ["Al", 0.8098, 0.6464, 0.1483], ["Al", 0.364, 0.5404, 0.7344], ["Al", 0.621, 0.7767, 0.0833], ["Zr", 0.7327, 0.323, 0.0537], ["O", 0.5943, 0.8095, 0.4713], ["O", 0.1989, 0.9978, 0.9474], ["Al", 0.0575, 0.1854, 0.0549], ["Zr", 0.2189, 0.1155, 0.2588], ["O", 0.1359, 0.8228, 0.7796], ["Al", 0.9268, 0.2496, 0.2673], ["O", 0.1998, 0.0426, 0.6926], ["Al", 0.2129, 0.1671, 0.5824], ["O", 0.4032, 0.1595, 0.8731], ["O", 0.7812, 0.7772, 0.0614], ["O", 0.9837, 0.3734, 0.3602], ["Al", 0.4739, 0.747, 0.8282], ["Zr", 0.5888, 0.6659, 0.3554], ["O", 0.5223, 0.4585, 0.8884], ["Al", 0.8057, 0.5974, 0.5841], ["O", 0.9031, 0.9117, 0.3885], ["O", 0.8465, 0.1718, 0.404], ["O", 0.2191, 0.1997, 0.0879], ["O", 0.2474, 0.4749, 0.3716], ["O", 0.7604, 0.7408, 0.309], ["O", 0.1161, 0.5184, 0.1586], ["O", 0.5753, 0.8745, 0.7543], ["Zr", 0.2471, 0.5881, 0.0179], ["O", 0.1429, 0.7129, 0.4073], ["O", 0.9125, 0.8611, 0.8757], ["O", 0.7692, 0.7569, 0.6392], ["Al", 0.8555, 0.4416, 0.7635], ["Zr", 0.7189, 0.9293, 0.3476], ["Al", 0.1428, 0.366, 0.8077], ["O", 0.3837, 0.527, 0.1225], ["O", 0.7814, 0.3232, 0.8589], ["O", 0.6024, 0.4072, 0.0984], ["Zr", 0.9864, 0.3288, 0.561], ["O", 0.0404, 0.1476, 0.2256], ["O", 0.949, 0.6605, 0.2332], ["Zr", 0.4539, 0.2933, 0.7426]]}, "run_times": ["r²SCAN and HSE06 on the channel's crystal in our DFT code (4 atoms): 11 s on 16 vCPUs (Intel Xeon).", "melt, quench and vibrations of the glass with PET-MAD, 6 runs (108 atoms): 985 to 3,198 s each on 4 vCPUs (AMD EPYC, Intel Xeon).", "r²SCAN relaxation of the glass in our DFT code, 6 runs (108 atoms): 69 to 282 s each on 16 vCPUs (AMD EPYC, Intel Xeon).", "levels of the glass in our DFT code, once with HSE06 and twice with dielectric-dependent PBE0, 6 runs (108 atoms): 236 to 320 s each on 16 vCPUs (AMD EPYC).", "melt and quench of the insulator on the channel with PET-MAD, 10 runs (293 atoms): 756 to 1,630 s each on 16 vCPUs (AMD EPYC, Intel Xeon).", "r²SCAN relaxation of the stack in our DFT code, 10 runs (383 atoms): 380 to 723 s each on 16 vCPUs (AMD EPYC, Intel Xeon)."]}